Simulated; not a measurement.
{"formula": "Rb2SnAs2", "space_group": "Ibam", "property": "surface energy and band edges", "of": {"face": "(0 1 0)", "termination": "Rb, with As at 0.58 Å beneath it as cut"}, "method": {"name": "r²SCAN+rVV10 on a slab, with HSE06 for the band edges that are marked so", "program": "dft", "known_error": "In our tests on ten faces, ionisation energies were on average 0.4 eV off in HSE06 and 0.8 in r²SCAN, and up to 1.1 and 1.7 too low (MgO), and seven faces' affinities 0.3 and 0.4 eV off on average, and up to 0.9 and 1.2; the surface energy is untested."}, "notes": ["The cut breaks 7.8 Rb–As (3.52 Å) bonds per nm², for the two new faces together.", "The slab is bare and stoichiometric. A learned potential (PET-OMat) chose its cut and starting positions, from which r²SCAN+rVV10 relaxed it, with its middle held. A reconstruction may have been missed.", "The values leave out spin–orbit coupling.", "The remaining notes are on the crystal's structure and ground state.", "The gap in r²SCAN+rVV10 is typically 20 to 30% too narrow, by our tests."], "structure": {"cell": {"a": 7.422, "b": 14.014, "c": 6.904}, "sites": [["Rb", "8j", 0.1599, 0.3548, 0], ["Sn", "4a", 0, 0, 0.25], ["As", "8j", 0.1826, 0.104, 0]], "relaxed_in": "r²SCAN+rVV10", "starting_structure": "a measured one from the Crystallography Open Database", "slab": {"atoms": 30, "thickness_A": 21.0, "surface_cell": {"a": 6.9, "b": 7.42, "gamma": 90.0}}}, "values": {"surface_energy_J_per_m2": 0.24, "ionisation_energy_eV": 2.94, "electron_affinity_eV": 1.73, "ionisation_energy_hse06_eV": 3.18, "electron_affinity_hse06_eV": 1.6, "gap_at_face_eV": 1.21, "tensile_surface_stress_averaged_over_directions_N_per_m": 0.3, "outer_atoms_move_out_from_slab_middle_A": {"Rb": 0.0}}, "ground_state": {"method": "r²SCAN+rVV10", "program": "dft", "energy_above_hull_meV_per_atom": 0, "magnetic_order": "none"}, "run_times": {"this_property": ["The learned potential PET-OMat, first guess at the structure, which DFT may not use (10 atoms): 7 s on 4 vCPUs (Intel Xeon).", "The learned potential PET-OMat, screening and relaxations of candidate slabs, 3 runs (at most 128 atoms): from 50 s (1 face) to 3.2 min (13 faces) on 16 vCPUs (Intel Xeon), summing to 5.0 min.", "r²SCAN+rVV10 relaxation in a fixed cell (20 atoms, 9 k-points, cell with vacuum, 4 steps): 18 s on 16 vCPUs (AMD EPYC).", "r²SCAN+rVV10 relaxation in a fixed cell, 2 runs (9 k-points, cell with vacuum): 39 s (20 atoms, 4 steps) and 2.0 min (30 atoms, 6 steps) on 4 vCPUs (Intel Xeon 6975P-C).", "r²SCAN+rVV10 single point, 6 runs: from 5 s (10 atoms, 36 k-points) to 1.8 min (30 atoms, 9 k-points, cell with vacuum) on 4 vCPUs, summing to 3.5 min.", "r²SCAN+rVV10 relaxation in a fixed cell, 3 runs (9 k-points, cell with vacuum): from 17 s (30 atoms, 2 steps) to 64 s (50 atoms, 5 steps) on 16 vCPUs (Intel Xeon), summing to 1.9 min.", "r²SCAN+rVV10 single point, 3 runs (9 k-points, cell with vacuum): from 15 s (30 atoms) to 45 s (50 atoms) on 16 vCPUs (Intel Xeon), summing to 81 s.", "r²SCAN+rVV10 single point, 3 runs (cell with vacuum): from 26 s (20 atoms, 4 k-points) to 37 s (30 atoms, 2 k-points) on 4 vCPUs (Intel Xeon), summing to 93 s.", "r²SCAN+rVV10 single point with band energies, 3 runs (9 k-points, cell with vacuum): from 33 s (30 atoms, bands at 13 k-points) to 66 s (50 atoms, bands at 15 k-points) on 16 vCPUs, summing to 2.2 min.", "r²SCAN+rVV10 single point with band energies, 2 runs (10 atoms, bands at 1 k-point): 7 s (3×3×3 k-mesh) and 8 s (48 k-points) on 4 vCPUs (Intel Xeon).", "HSE06 single point with band energies (10 atoms, 48 k-points, bands at 4 k-points): 35 s on 16 vCPUs (Intel Xeon).", "HSE06 single point, 3 runs (cell with vacuum): from 18 s (20 atoms, 4 k-points) to 39 s (30 atoms, 2 k-points) on 16 vCPUs (Intel Xeon), summing to 86 s.", "Together these used 3.9 vCPU-hours.", "These runs were for 3 cuts of its faces together."]}}